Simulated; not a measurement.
{"formula": "Ba2VN3", "space_group": "Cmce", "property": "shifts of the vibrations at Γ with pressure", "method": {"name": "harmonic modes at Γ, from force constants by perturbation theory in r²SCAN, in cells with 2% less and more volume, with the shape and atoms relaxed", "program": "The DFT code, with our own scripts for the modes and their slopes", "known_error": "In our tests on 14 insulators without moments, half of 62 measured slopes, all under 10 cm⁻¹ per GPa, were met within 0.4, and nine in ten within 1.1."}, "notes": ["A Grüneisen parameter is −d ln ν/d ln V, and a slope is that times the frequency over the bulk modulus, both at zero pressure and 0 K.", "In our tests, two codes' Grüneisen parameters differed by up to 0.15 for lines above 170 cm⁻¹, and mostly by up to 0.4 for those from 90 to 150, and none under 90 was compared. For a line near 90 cm⁻¹ that pressure softens fast, they were −5.9 and −4.4.", "Polar modes are taken at their transverse frequencies.", "The remaining notes are on the crystal's structure and ground state.", "The gap in r²SCAN is typically 20 to 30% too narrow, by our tests."], "caution": "The crystal's structure or ground state is in some doubt; see the notes after the results.", "values": {"highest_mode_slope_cm-1_per_GPa": 6.0, "highest_mode_gruneisen_parameter": 0.53, "least_gruneisen_parameter_of_modes_from_50_cm-1": -4.9, "modes": [{"frequency_cm-1": 54, "symmetry": "B1g", "allowed_in": "Raman", "gruneisen_parameter": 1.2, "slope_cm-1_per_GPa": 0.8, "kinetic_energy_and_motion": "Ba 93%"}, {"frequency_cm-1": 55, "symmetry": "B1u", "allowed_in": "infrared", "gruneisen_parameter": 1.7, "slope_cm-1_per_GPa": 1.1, "kinetic_energy_and_motion": "Ba 92%"}, {"frequency_cm-1": 57, "symmetry": "Au", "allowed_in": "neither Raman nor infrared", "gruneisen_parameter": -2.8, "slope_cm-1_per_GPa": -2.0, "kinetic_energy_and_motion": "Ba 73%, N 23%"}, {"frequency_cm-1": 61, "symmetry": "Ag", "allowed_in": "Raman", "gruneisen_parameter": 2.1, "slope_cm-1_per_GPa": 1.6, "kinetic_energy_and_motion": "Ba 86%"}, {"frequency_cm-1": 64, "symmetry": "B2g", "allowed_in": "Raman", "gruneisen_parameter": -4.9, "slope_cm-1_per_GPa": -3.9, "kinetic_energy_and_motion": "N 54%, Ba 42%"}, {"frequency_cm-1": 68, "symmetry": "B3g", "allowed_in": "Raman", "gruneisen_parameter": 3.0, "slope_cm-1_per_GPa": 2.5, "kinetic_energy_and_motion": "Ba 98%"}, {"frequency_cm-1": 76, "symmetry": "Ag", "allowed_in": "Raman", "gruneisen_parameter": 1.8, "slope_cm-1_per_GPa": 1.7, "kinetic_energy_and_motion": "Ba 66%, N 18%, V 16%"}, {"frequency_cm-1": 76, "symmetry": "B1g", "allowed_in": "Raman", "gruneisen_parameter": 2.1, "slope_cm-1_per_GPa": 2.0, "kinetic_energy_and_motion": "Ba 77%"}, {"frequency_cm-1": 79, "symmetry": "B3u", "allowed_in": "infrared", "gruneisen_parameter": 3.3, "slope_cm-1_per_GPa": 3.2, "kinetic_energy_and_motion": "Ba 80%"}, {"frequency_cm-1": 85, "symmetry": "B2u", "allowed_in": "infrared", "gruneisen_parameter": 2.6, "slope_cm-1_per_GPa": 2.7, "kinetic_energy_and_motion": "Ba 96%"}, {"frequency_cm-1": 87, "symmetry": "B1u", "allowed_in": "infrared", "gruneisen_parameter": 2.6, "slope_cm-1_per_GPa": 2.8, "kinetic_energy_and_motion": "Ba 92%"}, {"frequency_cm-1": 88, "symmetry": "B2g", "allowed_in": "Raman", "gruneisen_parameter": 3.7, "slope_cm-1_per_GPa": 4.0, "kinetic_energy_and_motion": "Ba 64%, N 34%"}, {"frequency_cm-1": 92, "symmetry": "Au", "allowed_in": "neither Raman nor infrared", "gruneisen_parameter": 3.6, "slope_cm-1_per_GPa": 4.1, "kinetic_energy_and_motion": "Ba 67%, N 31%"}, {"frequency_cm-1": 99, "symmetry": "B3g", "allowed_in": "Raman", "gruneisen_parameter": 2.0, "slope_cm-1_per_GPa": 2.4, "kinetic_energy_and_motion": "Ba 98%"}, {"frequency_cm-1": 103, "symmetry": "B2u", "allowed_in": "infrared", "gruneisen_parameter": 1.5, "slope_cm-1_per_GPa": 2.0, "kinetic_energy_and_motion": "Ba 83%"}, {"frequency_cm-1": 109, "symmetry": "B2g", "allowed_in": "Raman", "gruneisen_parameter": 1.2, "slope_cm-1_per_GPa": 1.7, "kinetic_energy_and_motion": "Ba 93%"}, {"frequency_cm-1": 110, "symmetry": "B3g", "allowed_in": "Raman", "gruneisen_parameter": 1.4, "slope_cm-1_per_GPa": 2.0, "kinetic_energy_and_motion": "Ba 95%"}, {"frequency_cm-1": 115, "symmetry": "Ag", "allowed_in": "Raman", "gruneisen_parameter": 1.7, "slope_cm-1_per_GPa": 2.4, "kinetic_energy_and_motion": "Ba 99%"}, {"frequency_cm-1": 116, "symmetry": "B1u", "allowed_in": "infrared", "gruneisen_parameter": 1.4, "slope_cm-1_per_GPa": 2.1, "kinetic_energy_and_motion": "Ba 100%"}, {"frequency_cm-1": 120, "symmetry": "Ag", "allowed_in": "Raman", "gruneisen_parameter": 1.1, "slope_cm-1_per_GPa": 1.6, "kinetic_energy_and_motion": "Ba 85%"}, {"frequency_cm-1": 126, "symmetry": "B2u", "allowed_in": "infrared", "gruneisen_parameter": 1.6, "slope_cm-1_per_GPa": 2.4, "kinetic_energy_and_motion": "Ba 97%"}, {"frequency_cm-1": 126, "symmetry": "B3g", "allowed_in": "Raman", "gruneisen_parameter": 1.1, "slope_cm-1_per_GPa": 1.8, "kinetic_energy_and_motion": "Ba 93%"}, {"frequency_cm-1": 131, "symmetry": "Au", "allowed_in": "neither Raman nor infrared", "gruneisen_parameter": 0.0, "slope_cm-1_per_GPa": 0.0, "kinetic_energy_and_motion": "Ba 59%, N 38%"}, {"frequency_cm-1": 135, "symmetry": "B3u", "allowed_in": "infrared", "gruneisen_parameter": 1.6, "slope_cm-1_per_GPa": 2.8, "kinetic_energy_and_motion": "N 42%, Ba 38%, V 19%"}, {"frequency_cm-1": 143, "symmetry": "B2u", "allowed_in": "infrared", "gruneisen_parameter": 1.9, "slope_cm-1_per_GPa": 3.5, "kinetic_energy_and_motion": "Ba 39%, N 32%, V 29%"}, {"frequency_cm-1": 146, "symmetry": "B1g", "allowed_in": "Raman", "gruneisen_parameter": 2.1, "slope_cm-1_per_GPa": 3.7, "kinetic_energy_and_motion": "N 39%, V 35%, Ba 26%"}, {"frequency_cm-1": 155, "symmetry": "Ag", "allowed_in": "Raman", "gruneisen_parameter": 2.3, "slope_cm-1_per_GPa": 4.5, "kinetic_energy_and_motion": "Ba 58%, N 23%, V 18%"}, {"frequency_cm-1": 181, "symmetry": "B1u", "allowed_in": "infrared", "gruneisen_parameter": 2.55, "slope_cm-1_per_GPa": 5.8, "kinetic_energy_and_motion": "N 35%, Ba 35%, V 30%"}, {"frequency_cm-1": 199, "symmetry": "B1u", "allowed_in": "infrared", "gruneisen_parameter": 1.95, "slope_cm-1_per_GPa": 4.8, "kinetic_energy_and_motion": "N 55%, V 39%"}, {"frequency_cm-1": 205, "symmetry": "B3g", "allowed_in": "Raman", "gruneisen_parameter": 1.91, "slope_cm-1_per_GPa": 4.9, "kinetic_energy_and_motion": "V 51%, N 38%"}, {"frequency_cm-1": 209, "symmetry": "B3u", "allowed_in": "infrared", "gruneisen_parameter": 2.24, "slope_cm-1_per_GPa": 5.8, "kinetic_energy_and_motion": "N 84%"}, {"frequency_cm-1": 223, "symmetry": "Au", "allowed_in": "neither Raman nor infrared", "gruneisen_parameter": 0.86, "slope_cm-1_per_GPa": 2.4, "kinetic_energy_and_motion": "N 93%"}, {"frequency_cm-1": 227, "symmetry": "B1g", "allowed_in": "Raman", "gruneisen_parameter": 1.58, "slope_cm-1_per_GPa": 4.5, "kinetic_energy_and_motion": "N 97%"}, {"frequency_cm-1": 227, "symmetry": "B3g", "allowed_in": "Raman", "gruneisen_parameter": 1.39, "slope_cm-1_per_GPa": 3.9, "kinetic_energy_and_motion": "V 49%, N 47%"}, {"frequency_cm-1": 232, "symmetry": "Ag", "allowed_in": "Raman", "gruneisen_parameter": 1.55, "slope_cm-1_per_GPa": 4.5, "kinetic_energy_and_motion": "N 79%, V 16%"}, {"frequency_cm-1": 233, "symmetry": "B2u", "allowed_in": "infrared", "gruneisen_parameter": 1.92, "slope_cm-1_per_GPa": 5.6, "kinetic_energy_and_motion": "N 86%"}, {"frequency_cm-1": 253, "symmetry": "B1g", "allowed_in": "Raman", "gruneisen_parameter": 0.54, "slope_cm-1_per_GPa": 1.7, "kinetic_energy_and_motion": "N 95%"}, {"frequency_cm-1": 259, "symmetry": "B2g", "allowed_in": "Raman", "gruneisen_parameter": 0.79, "slope_cm-1_per_GPa": 2.5, "kinetic_energy_and_motion": "N 87%"}, {"frequency_cm-1": 265, "symmetry": "B3u", "allowed_in": "infrared", "gruneisen_parameter": 0.16, "slope_cm-1_per_GPa": 0.5, "kinetic_energy_and_motion": "N 98%"}, {"frequency_cm-1": 311, "symmetry": "Ag", "allowed_in": "Raman", "gruneisen_parameter": 1.19, "slope_cm-1_per_GPa": 4.6, "kinetic_energy_and_motion": "N 64%, V 35%"}, {"frequency_cm-1": 319, "symmetry": "B3g", "allowed_in": "Raman", "gruneisen_parameter": 0.79, "slope_cm-1_per_GPa": 3.1, "kinetic_energy_and_motion": "N 84%, V 16%"}, {"frequency_cm-1": 335, "symmetry": "B1u", "allowed_in": "infrared", "gruneisen_parameter": 0.9, "slope_cm-1_per_GPa": 3.7, "kinetic_energy_and_motion": "N 78%, V 22%"}, {"frequency_cm-1": 336, "symmetry": "B2u", "allowed_in": "infrared", "gruneisen_parameter": 1.0, "slope_cm-1_per_GPa": 4.2, "kinetic_energy_and_motion": "V 52%, N 46%"}, {"frequency_cm-1": 370, "symmetry": "B2g", "allowed_in": "Raman", "gruneisen_parameter": 0.0, "slope_cm-1_per_GPa": 0.0, "kinetic_energy_and_motion": "N 97%"}, {"frequency_cm-1": 371, "symmetry": "Au", "allowed_in": "neither Raman nor infrared", "gruneisen_parameter": -0.04, "slope_cm-1_per_GPa": -0.2, "kinetic_energy_and_motion": "N 96%"}, {"frequency_cm-1": 381, "symmetry": "B3u", "allowed_in": "infrared", "gruneisen_parameter": 0.01, "slope_cm-1_per_GPa": 0.0, "kinetic_energy_and_motion": "N 69%, V 31%"}, {"frequency_cm-1": 394, "symmetry": "B1g", "allowed_in": "Raman", "gruneisen_parameter": 0.01, "slope_cm-1_per_GPa": 0.1, "kinetic_energy_and_motion": "N 72%, V 27%"}, {"frequency_cm-1": 400, "symmetry": "B2u", "allowed_in": "infrared", "gruneisen_parameter": 0.2, "slope_cm-1_per_GPa": 1.0, "kinetic_energy_and_motion": "N 90%"}, {"frequency_cm-1": 400, "symmetry": "B3g", "allowed_in": "Raman", "gruneisen_parameter": 0.72, "slope_cm-1_per_GPa": 3.6, "kinetic_energy_and_motion": "N 92%"}, {"frequency_cm-1": 411, "symmetry": "B1u", "allowed_in": "infrared", "gruneisen_parameter": 0.43, "slope_cm-1_per_GPa": 2.2, "kinetic_energy_and_motion": "N 79%, V 21%"}, {"frequency_cm-1": 419, "symmetry": "Ag", "allowed_in": "Raman", "gruneisen_parameter": 0.29, "slope_cm-1_per_GPa": 1.5, "kinetic_energy_and_motion": "N 90%"}, {"frequency_cm-1": 435, "symmetry": "B3g", "allowed_in": "Raman", "gruneisen_parameter": 0.65, "slope_cm-1_per_GPa": 3.5, "kinetic_energy_and_motion": "N 91%"}, {"frequency_cm-1": 442, "symmetry": "B1u", "allowed_in": "infrared", "gruneisen_parameter": 0.79, "slope_cm-1_per_GPa": 4.4, "kinetic_energy_and_motion": "N 96%"}, {"frequency_cm-1": 479, "symmetry": "Ag", "allowed_in": "Raman", "gruneisen_parameter": 0.65, "slope_cm-1_per_GPa": 3.9, "kinetic_energy_and_motion": "N 59%, V 40%"}, {"frequency_cm-1": 486, "symmetry": "B2u", "allowed_in": "infrared", "gruneisen_parameter": 0.65, "slope_cm-1_per_GPa": 3.9, "kinetic_energy_and_motion": "N 66%, V 34%"}, {"frequency_cm-1": 492, "symmetry": "Au", "allowed_in": "neither Raman nor infrared", "gruneisen_parameter": 0.46, "slope_cm-1_per_GPa": 2.8, "kinetic_energy_and_motion": "V 81%, N 18%"}, {"frequency_cm-1": 495, "symmetry": "B2g", "allowed_in": "Raman", "gruneisen_parameter": 0.45, "slope_cm-1_per_GPa": 2.8, "kinetic_energy_and_motion": "V 79%, N 21%"}, {"frequency_cm-1": 677, "symmetry": "B1g", "allowed_in": "Raman", "gruneisen_parameter": 1.06, "slope_cm-1_per_GPa": 9.0, "kinetic_energy_and_motion": "N 83%, V 17%; stretches V–N"}, {"frequency_cm-1": 678, "symmetry": "B3u", "allowed_in": "infrared", "gruneisen_parameter": 1.06, "slope_cm-1_per_GPa": 8.9, "kinetic_energy_and_motion": "N 84%, V 16%; stretches V–N"}, {"frequency_cm-1": 695, "symmetry": "Ag", "allowed_in": "Raman", "gruneisen_parameter": 0.72, "slope_cm-1_per_GPa": 6.2, "kinetic_energy_and_motion": "N 65%, V 35%; stretches V–N"}, {"frequency_cm-1": 697, "symmetry": "B1u", "allowed_in": "infrared", "gruneisen_parameter": 0.9, "slope_cm-1_per_GPa": 7.8, "kinetic_energy_and_motion": "N 74%, V 26%; stretches V–N"}, {"frequency_cm-1": 709, "symmetry": "B3g", "allowed_in": "Raman", "gruneisen_parameter": 0.77, "slope_cm-1_per_GPa": 6.8, "kinetic_energy_and_motion": "N 68%, V 32%; stretches V–N"}, {"frequency_cm-1": 720, "symmetry": "B1u", "allowed_in": "infrared", "gruneisen_parameter": 0.63, "slope_cm-1_per_GPa": 5.7, "kinetic_energy_and_motion": "N 66%, V 34%; stretches V–N"}, {"frequency_cm-1": 727, "symmetry": "B2u", "allowed_in": "infrared", "gruneisen_parameter": 0.8, "slope_cm-1_per_GPa": 7.2, "kinetic_energy_and_motion": "N 69%, V 30%; stretches V–N"}, {"frequency_cm-1": 788, "symmetry": "B3g", "allowed_in": "Raman", "gruneisen_parameter": 0.57, "slope_cm-1_per_GPa": 5.6, "kinetic_energy_and_motion": "N 77%, V 23%; stretches V–N"}, {"frequency_cm-1": 813, "symmetry": "Ag", "allowed_in": "Raman", "gruneisen_parameter": 0.54, "slope_cm-1_per_GPa": 5.5, "kinetic_energy_and_motion": "N 84%, V 16%; stretches V–N"}, {"frequency_cm-1": 822, "symmetry": "B2u", "allowed_in": "infrared", "gruneisen_parameter": 0.55, "slope_cm-1_per_GPa": 5.6, "kinetic_energy_and_motion": "N 84%, V 16%; stretches V–N"}, {"frequency_cm-1": 906, "symmetry": "B1u", "allowed_in": "infrared", "gruneisen_parameter": 0.52, "slope_cm-1_per_GPa": 5.8, "kinetic_energy_and_motion": "N 99%; stretches V–N"}, {"frequency_cm-1": 913, "symmetry": "B3g", "allowed_in": "Raman", "gruneisen_parameter": 0.53, "slope_cm-1_per_GPa": 6.0, "kinetic_energy_and_motion": "N 97%; stretches V–N"}], "bulk_modulus_GPa": 80, "percent_change_of_axes_for_1_percent_of_volume": {"a": 0.3, "b": 0.42, "c": 0.28}}, "structure": {"cell": {"a": 5.885, "b": 11.576, "c": 12.998}, "sites": [["Ba", "8f", 0, 0.0558, 0.1456], ["Ba", "8f", 0, 0.1411, 0.5775], ["V", "8f", 0, 0.245, 0.3321], ["N", "8e", 0.25, 0.277, 0.25], ["N", "8f", 0, 0.0961, 0.3658], ["N", "8f", 0, 0.1665, 0.9426]], "relaxed_in": "r²SCAN", "starting_structure": "a calculated one from the Materials Project"}, "ground_state": {"method": "r²SCAN", "program": "dft", "energy_above_hull_meV_per_atom": 0, "magnetic_order": "none"}, "notes_on_the_results": {"notes": ["A separate calculation of its harmonic spectrum, by frozen waves, found no imaginary mode at its own wavevectors.", "The remaining notes are on the crystal's structure and ground state.", "Learned potentials relaxed some other structures of this formula and put them higher, and DFT didn't calculate them, so one may still be lower."]}, "run_times": {"this_property": ["r²SCAN relaxation in a fixed cell, 6 runs (24 atoms, 120 k-points): from 23 s (2 steps) to 38 s (3 steps) on 16 vCPUs, summing to 2.8 min.", "r²SCAN DFPT Γ-point phonons with their ground state, 3 runs (24 atoms, 48 k-points): 66 s to 3.1 min each on 16 vCPUs (AMD EPYC), summing to 5.3 min.", "Together these used 2.2 vCPU-hours."]}}